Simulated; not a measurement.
{"formula": "RbOsTeO6", "space_group": "P312", "property": "refractive index and optical absorption", "method": {"name": "r²SCAN by independent particles, moved to HSE06's gap, without excitons, local fields, phonons or spin–orbit coupling", "program": "dft", "known_error": "We have no test on magnets, and in our tests on 54 other crystals with direct gaps over 1.2 eV, it missed the refractive index measured below the gap by 3% on average."}, "notes": ["Spin–orbit coupling, which is left out, may change the gap and this spectrum.", "The onsets share the error of HSE06's gap. In our one test on a magnet of a 4d or 5d metal HSE06's gap was about 2 eV wider than the measured one, and in 44 magnetic insulators of 3d metals it missed by 0.7 eV on average.", "The remaining notes are on the crystal's structure and ground state.", "The magnetic orders were compared without spin–orbit coupling, which is strong on Os, and can change which is lowest.", "r²SCAN can choose the wrong magnetic order, or give one to a crystal that really has none."], "caution": "Some of these results are doubtful; see the notes after them.", "values": {"refractive_index_at_long_wavelengths": 2.02, "electronic_permittivity": 4.08, "refractive_index_at_589_nm": 2.35, "refractive_index_at_589_nm_by_polarisation": {"across c": 2.56, "along c": 1.85}, "birefringence_at_long_wavelengths": 0.381, "birefringence_at_589_nm": 0.783, "abbe_number": null, "onset_of_direct_absorption_at_1_per_μm_eV": 2.11, "onset_above_band_gap_eV": 0.08, "onset_of_direct_absorption_at_10_per_μm_eV": 2.38, "direct_absorption_at_589_nm_per_μm": 0, "efficiency_of_an_ideal_solar_cell_0.5_μm_thick_by_direct_absorption_percent": 19.0}, "structure": {"cell": {"a": 5.229, "c": 6.358}, "sites": [["Rb", "1a", 0, 0, 0], ["Os", "1d", "1/3", "2/3", 0.5], ["Te", "1f", "2/3", "1/3", 0.5], ["O", "6l", -0.0014, 0.3774, 0.669]], "relaxed_in": "r²SCAN", "starting_structure": "a calculated one from the Alexandria database"}, "ground_state": {"method": "r²SCAN", "program": "dft", "energy_above_hull_meV_per_atom": 16, "magnetic_order": "antiferromagnetic"}, "notes_on_the_results": {"notes": ["Every transition is moved up by 1.26 eV, which makes the least direct gap 2.11 eV, as in HSE06. The band gap in HSE06 is 2.03 eV, and without phonons nothing is absorbed between the two.", "The transition across r²SCAN's least direct gap is weak: its Kane energy 2|p|²/m is 0.07 eV, as a mean over polarisations (0.10 across c and 0.00 along c). No transition at that point up to 3.0 eV higher has a mean Kane energy of 1 eV.", "Some polarisation reaches 1 per μm at 2.11 eV, and at 4.12 eV all of them do, a spread of 2.01 eV. By axis, it is first reached at 2.11 eV across c and 3.97 eV along c. In between, the strongest absorption falls back to 1.5 per μm, at 3.86 eV.", "Up to 9 eV, the mean ε₂, smoothed by 0.1 eV, has peaks of 1.9 at 2.5 eV, 2.9 at 3.1 eV, 3.4 at 4.9 eV and 4.0 at 8.4 eV.", "The mean index doesn't rise from 656 nm to 486, where it is 2.18 and 2.18, so it has no Abbe number.", "Sunlight (AM1.5G) offers 14.0 mA/cm² above the band gap of 2.03 eV, of which a film 500 nm thick on a mirror, with no reflection at its front, absorbs 11.9 by direct transitions. With only the radiative loss of a perfect absorber with that gap, a film's efficiency would be 19.0%. That is as uncertain as the absorption near the edge.", "The shift exceeds the gap that it corrects, so the strength of the absorption near the edge is uncertain. Where that absorption is strong, the index is uncertain too, even at long wavelengths. In a magnet one shift for all transitions is crude, and those within an ion's own shell, which colour many such crystals, are missing. Its magnetic order, with its orbitals, has less symmetry than the given structure, and so adds to any difference between polarisations. Domains, or warmth, would average that part out. If p, d or f levels of Os and Te form a band edge, spin–orbit coupling mixes them, which can brighten a weak or forbidden transition, though not one that parity forbids, and can shrink the spread between polarisations.", "The order of its spins splits polarisations that the given structure makes alike, so the spread of the onsets is unsure, and the birefringence may owe something to that order.", "The remaining notes are on the crystal's structure and ground state.", "A non-collinear magnetic order, of which none was calculated, is likely to be lower.", "Without a U, the gap in r²SCAN of a compound with moments on an open d shell can be several times too narrow."]}, "run_times": {"this_property": ["HSE06 single point with band energies (18 atoms, 24 k-points, bands at 4 k-points, spin-polarised): 79 s on 16 vCPUs (Intel Xeon).", "r²SCAN single point with independent-particle optics (18 atoms, 120 k-points, 60-point k-mesh for the optics, 149 bands, k·p interpolation between the k-points, spin-polarised): 63 s on 16 vCPUs (Intel Xeon).", "r²SCAN single point with independent-particle optics (18 atoms, 120 k-points, 1 k-point for the optics, 35 empty bands, spin-polarised): 81 s on 16 vCPUs (Intel Xeon).", "Together these used 59 vCPU-minutes."]}}